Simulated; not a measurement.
{"formula": "MgSn5Br12", "space_group": "C2/m", "property": "Mössbauer parameters", "of": {"nucleus": "119Sn"}, "method": {"name": "r²SCAN+rVV10", "program": "dft", "known_error": "In our tests its isomer shifts missed 27 measured ones by 0.12 mm/s on average, and its splittings were typically a quarter off, and too large for tin(II)."}, "notes": ["The parameters are for atoms at rest. Velocities are for the γ ray of 23.87 keV. The splitting has the sign of eQVzz, for the excited level's tabulated quadrupole moment Q of −132 mb (Stone, IAEA, INDC(NDS)-0833, 2021). A site's number counts its element's sites in the structure's order.", "The isomer shift is against CaSnO₃ or SnO₂, from the density at the nucleus by a straight line that is fitted to the measured shifts of 27 sites. How well it ranks similar crystals hasn't been tested.", "Spin–orbit coupling is left out, which can move the gradients at and beside Sn. In our tests it moved some heavy elements' by next to nothing, and Bi's in Bi₂Se₃ by over half.", "The remaining notes are on the crystal's structure and ground state.", "The gap of a halide in r²SCAN+rVV10 is typically 25 to 35% too narrow, by our tests."], "structure": {"cell": {"a": 7.331, "b": 12.701, "c": 12.82, "beta": 100.99}, "sites": [["Mg", "2a", 0, 0, 0], ["Sn", "2d", 0, 0.5, 0.5], ["Sn", "4g", 0, 0.3333, 0], ["Sn", "4h", 0, 0.1677, 0.5], ["Br", "4i", 0.1201, 0, 0.367], ["Br", "4i", 0.2614, 0, 0.8771], ["Br", "8j", 0.1922, 0.151, 0.1232], ["Br", "8j", 0.1219, 0.3345, 0.3622]], "relaxed_in": "r²SCAN+rVV10", "starting_structure": "a calculated one from the Alexandria database"}, "values": {"sites": {"Sn1": {"isomer_shift_mm_per_s": 4.27, "quadrupole_splitting_mm_per_s": -0.11, "Vzz_1e21_V_per_m2": 1.31, "asymmetry": 0.48, "Vzz_axis": "at 58° to its shortest bond (to Br)"}, "Sn2": {"isomer_shift_mm_per_s": 4.26, "quadrupole_splitting_mm_per_s": -0.26, "Vzz_1e21_V_per_m2": 3.11, "asymmetry": 0.01, "Vzz_axis": "at 59° to its shortest bond (to Br)"}, "Sn3": {"isomer_shift_mm_per_s": 4.27, "quadrupole_splitting_mm_per_s": -0.11, "Vzz_1e21_V_per_m2": 1.33, "asymmetry": 0.26, "Vzz_axis": "at 56° to its shortest bond (to Br)"}}, "mean_isomer_shift_mm_per_s": 4.27}, "ground_state": {"method": "r²SCAN+rVV10", "program": "dft", "energy_above_hull_meV_per_atom": 50, "magnetic_order": "none"}, "notes_on_the_results": {"notes": ["By Löwdin's projections, Sn1's valence shell holds 1.98 s and 1.45 p electrons, of which the p orbital along the axis of Vzz holds 0.47 electrons, and the two across it 0.49 each on average; Sn2's valence shell holds 1.98 s and 1.43 p electrons, of which the p orbital along the axis of Vzz holds 0.44 electrons, and the two across it 0.49 each on average; Sn3's valence shell holds 1.98 s and 1.45 p electrons, of which the p orbital along the axis of Vzz holds 0.47 electrons, and the two across it 0.49 each on average. These counts move charge from anions to cations, so they compare only between sites with like neighbours, and to about 0.03 electron. In our tests an imbalance of under 0.2 electron followed the gradient poorly. In a few test crystals an s electron was worth about +3.6 mm/s of shift, and a p electron −0.4."]}, "run_times": {"this_property": ["r²SCAN+rVV10 single point with electric field gradients (18 atoms, 75 k-points): 20 s on 16 vCPUs (Intel Xeon).", "r²SCAN+rVV10 single point (18 atoms, 75 k-points): 24 s on 16 vCPUs (Intel Xeon).", "Together these used 12 vCPU-minutes."]}}